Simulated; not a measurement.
{"step": "N2O* → NO* + N*", "face": "Ir(111)", "about": "Part of a network of reactions for the thermal atomic layer deposition of Ir on itself. The slab was cut from the crystal at rev-vdW-DF2's lattice (a = 3.859 Å), and is 11.1 Å thick, with its lowest 67% of atoms held. In rev-vdW-DF2's tests of this slab with Cl, CO and an adatom, a finer k-mesh than the energies' moved an energy of adsorption by up to 0.02 eV (1.0%), a wider cell (where the site was the same) by 0.05 eV (2.3%), and more held layers by 0.06 eV (2.9%), where the percentages are of those energies' mean size.", "method": "Plane-wave PAW DFT in our DFT code. rev-vdW-DF2 made the structures and vibrations, from starts that learned potentials proposed, and r²SCAN+rVV10, optB88-vdW and RPBE are single points on those structures. optB88-vdW is close kin to rev-vdW-DF2, so their agreement shows little, and RPBE has no dispersion, so it binds large fragments too weakly. A star marks what is adsorbed. Each fragment is alone in its cell on a clean face, where a film that grows is crowded and rough. Energies are electronic, with no zero-point energy unless they say so. The slab is Ir96, with its lowest 64 atoms held, in a cell of 1.03 nm² by 27.5 Å, with a dipole correction. Its k-mesh is 2×2 shifted for structures and 3×3 shifted for energies, which are extrapolated from a Gaussian smearing of 0.2 eV. Each energy had a search for lower electronic states. rev-vdW-DF2's also tested for a magnet, and the other methods have spin only where it found one. Wavenumbers are with the slab held still, so by the reduced mass the stretch of a bond to one of its atoms is too low, by up to about half where that atom is much the lighter. Reactants and products are each at their lowest found, and apart, from runs that aren't among those timed here. For a metal complex that any cycle doses, a whole silane, H2, O2, O3 and N2O, that is only among the forms in which it lands from the gas. Free molecules and solids were relaxed in rev-vdW-DF2 too, in cells and meshes of their own, and each method has one cutoff for them and the slab. Atoms count as bonded within 1.22 times the sum of their covalent radii plus 0.1 Å, and hollows of different stacking aren't told apart.", "search": "The learned potential PET-MAD began 18 scans and 40 guesses with the bonds half made, and refined the lowest, which it also tried at 24 other places. Another learned potential climbed from 32 copies of the lowest tops. DFT tried 4 of the lowest paths, and a lower one may exist. Moves between sites and conformers are taken to be faster than the step. One calculator jumped between all these structures, which is the likely cause of any warning on its trajectory's energy.", "known_errors": ["Against 15 barriers of small molecules on Ru, Rh, Ir and NiAl, derived from measurements (three are those of functionals that match molecular beams, one of them RPBE), the mean absolute error was 0.41 eV (46% of the mean size) in rev-vdW-DF2, 0.50 (55%) in r²SCAN+rVV10, 0.35 (39%) in optB88-vdW and 0.16 (18%) in RPBE. On average rev-vdW-DF2 put the 7 from the gas 0.56 eV (77%) too low, the 5 splittings on the surface 0.29 eV (31%) too low and the 3 recombinations 0.28 eV (22%) too high. In rev-vdW-DF2, 29 differences between them of over 0.2 eV (0.87 on average) were 58% off, and 86% had the right sign. So rev-vdW-DF2 missed our pass mark (0.2 eV and 25%, with differences under 50% off and 85% right in sign). RPBE met it. Trends between faces are barely tested. No measured case had a halogen, a precursor or a large ligand, or was on Mo or a silicide.", "A random 162 steps were searched again on PET-MAD alone, about three times as hard and from another seed. In rev-vdW-DF2 its top was over 0.1 eV lower (about 14% of a typical barrier) in 24, and that much higher in 11. Only 10 of the lower ones were converged saddles that lead to the products, and those were at most 0.5 eV lower.", "As a test of the program alone, VASP made r²SCAN+rVV10 single points on the same structures for 1099 steps of smaller fragments without spin. Its barriers differed from our DFT code's by a mean 0.004 eV (0.6% of their mean size), and by at most 0.03."], "outcome": "The top is a saddle that was converged on DFT's forces, with a negative curvature along its mode. DFT relaxations from its two sides gave the structures before and after it. Those could stop at 0.05 eV/Å, so either may be a shelf and no true minimum.", "top_above_the_reactants_eV": {"rev-vdW-DF2": 0.31, "r²SCAN+rVV10": 0.38, "optB88-vdW": 0.37, "RPBE": 0.33, "range": "0.07 eV, 20% of their mean size (0.07 eV without RPBE)"}, "top_above_the_free_molecule_eV": {"rev-vdW-DF2": -0.25, "r²SCAN+rVV10": -0.36, "optB88-vdW": -0.22, "RPBE": 0.59, "range": "0.95 eV, 268% of their mean size (0.14 eV without RPBE)", "signs": "differ, but only by RPBE's"}, "reaction_energy_eV": {"rev-vdW-DF2": -1.36, "r²SCAN+rVV10": -1.42, "optB88-vdW": -1.24, "RPBE": -1.17, "range": "0.25 eV, 19% of their mean size (0.18 eV without RPBE)", "signs": "agree"}, "rates": {"about": "By transition-state theory, at kT/h over the highest in free energy of the top and the two sides, with no tunnelling, diffusion or count of equivalent paths. Where two fragments meet, a constant is per site, and is to be multiplied by both coverages. The adsorbate's atoms vibrate harmonically on a rigid slab, with imaginary modes and those under 50 cm⁻¹ raised to that, which understates the entropy of what is loosely bound.", "°C": [200, 300, 400], "forward": {"rev-vdW-DF2_zero_point_change_to_the_top_eV": -0.03, "rev-vdW-DF2_prefactor_over_the_top_at_300_°C_per_s": "8.4e+12", "log10_rate_constant_per_s": {"rev-vdW-DF2": [9.9, 10.4, 10.8], "r²SCAN+rVV10": [9.1, 9.8, 10.3], "optB88-vdW": [9.2, 9.9, 10.4], "RPBE": [9.7, 10.3, 10.7], "range": [0.8, 0.6, 0.5], "range_without_RPBE": [0.8, 0.6, 0.5]}}, "backward": {"rev-vdW-DF2_zero_point_change_to_the_top_eV": -0.03, "rev-vdW-DF2_prefactor_over_the_top_at_300_°C_per_s": "2.3e+13", "log10_rate_constant_per_s": {"rev-vdW-DF2": [-4.2, -1.1, 1.1], "r²SCAN+rVV10": [-5.6, -2.3, 0.1], "optB88-vdW": [-3.6, -0.6, 1.5], "RPBE": [-2.4, 0.4, 2.4], "range": [3.2, 2.7, 2.3], "range_without_RPBE": [2.0, 1.7, 1.4]}}, "from_the_gas": {"about": "Of an ideal gas that is trapped at every collision, and then either leaves or takes this step, on 15 sites a nm².", "collisions_per_site_and_s_at_10_Pa": [12000.0, 11000.0, 10000.0], "log10_chance_per_collision": {"rev-vdW-DF2": [-0.7, -1.0, -1.3], "r²SCAN+rVV10": [-0.1, -0.3, -0.6], "optB88-vdW": [-1.0, -1.3, -1.5], "RPBE": [-9.5, -8.3, -7.5], "range": [9.4, 8.0, 6.9], "range_without_RPBE": [0.9, 1.0, 0.9]}}}, "in_rev-vdW-DF2": {"apart": {"N2O*": "N to 1 Ir; O to 1 Ir", "N*": "N to 3 Ir", "NO*": "N to 3 Ir"}, "along_the_path": {"before": {"eV_against_the_top_on_the_structures_mesh": -0.2, "parting_N1–N2_Å": 1.42, "bonded": "N to 2 Ir; N to 1 Ir"}, "top": {"eV_against_the_top_on_the_structures_mesh": 0.0, "parting_N1–N2_Å": 1.82, "bonded": "N to 2 Ir; N to 1 Ir"}, "after": {"eV_against_the_top_on_the_structures_mesh": -1.53, "parting_N1–N2_Å": 3.28, "bonded": "N to 3 Ir; N to 1 Ir"}}, "at_the_top": {"bonds_to_the_slab_Å": {"N1–Ir(s)": [1.96, 1.96], "N2–Ir(s)": [1.91]}, "own_bonds_Å": {"N1–N2": 1.82, "N2–O3": 1.17}, "bader_charge_e": -0.71, "bader_charges_e": {"N1": -0.57, "N2": 0.2, "O3": -0.34}, "work_function_eV": {"clean": 5.75, "with_it": 5.75}, "d_band_centre_of_the_bonded_atoms_when_clean_eV": -2.13, "largest_move_of_a_slab_atom_Å": 0.17, "wavenumbers_cm-1": "343i 60 170 274 337 411 440 583 1669", "structure_Å": "N1 0.00 0.00 1.48; N2 0.00 1.75 1.95; O3 0.01 2.05 3.08; Ir(s) 1.40 -0.15 0.12; Ir(s) -1.40 -0.15 0.11; Ir(s) -0.01 2.36 0.14"}}, "notes": ["In RPBE the reactant lies above the free molecule at this structure, so that method's rates here mean little."], "run_times": ["a search for a fragment's poses with the learned potential PET-MAD (99 atoms): 608 s on 16 vCPUs (AMD EPYC).", "a search for a step's saddles with the learned potential PET-MAD (99 atoms): 601 s on 16 vCPUs (AMD EPYC).", "rev-vdW-DF2 search for a saddle and its ends in our DFT code, with the learned potential PET-MAD choosing the steps (99 atoms): 1,885 s on 16 vCPUs (AMD EPYC).", "rev-vdW-DF2 relaxation of a slab in our DFT code (96 atoms): 58 s on 16 vCPUs (AMD EPYC).", "rev-vdW-DF2 single point on a slab in our DFT code, with a search for lower electronic states, 3 runs (96 to 99 atoms): 30 to 644 s each on 16 vCPUs (AMD EPYC).", "r²SCAN+rVV10 single point on a slab in our DFT code, with a search for lower electronic states, 2 runs (96 to 99 atoms): 206 to 366 s each on 16 vCPUs (AMD EPYC).", "optB88-vdW single point on a slab in our DFT code, with a search for lower electronic states, 2 runs (96 to 99 atoms): 52 to 79 s each on 16 vCPUs (AMD EPYC).", "RPBE single point on a slab in our DFT code, with a search for lower electronic states, 2 runs (96 to 99 atoms): 39 to 63 s each on 16 vCPUs (AMD EPYC).", "searches for saddles and their ends with a learned potential, and not DFT (99 atoms): 6 s on one shared H100.", "rev-vdW-DF2 force constants of an adsorbate by finite differences in our DFT code (99 atoms): 584 s on 16 vCPUs (AMD EPYC)."]}